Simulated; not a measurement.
{"formula": "RhAg4Zn5", "space_group": "P4/mmm", "property": "relaxed structure and formation energy", "method": {"name": "r²SCAN", "program": "dft", "known_error": "On alloys and other crystals with few anions or none in our tests, it missed measured formation enthalpies by 0.05 eV per atom and volumes by 1.5% on average. Its competing phases and elements may have used any of our builds. Put on one zero, their energies agreed within 0.13 meV per atom in nine of ten, but about one magnetic run in fifty ended in another state."}, "notes": ["A learned potential took the relaxation's first steps, and DFT finished it. No distortion of lower symmetry was looked for, except any that an order of spins or orbitals brings, so the crystal may be unstable against one.", "The hull is built from a list of measured and predicted phases of these elements, in the same method. Most of those were relaxed by a learned potential and then loosely by DFT, which in a few left the potential's cell as it was.", "In our tests the cohesive energies of 22 transition metals missed by 0.4 eV per atom on average, and a compound carries its elements' errors in proportion.", "The states at the Fermi level are averaged over about 0.1 eV.", "A label such as Ag1 counts that element's sites, in the structure's order.", "The formation energy is relative to fcc Rh, fcc Ag and hcp Zn.", "Our list of phases has no other structure of this formula, so none was compared."], "values": {"formation_energy_eV_per_atom": -0.135, "energy_above_hull_meV_per_atom": 42, "cohesive_energy_eV_per_atom": 2.56, "band_gap_eV": 0.0, "states_at_fermi_level_per_eV_per_atom": 0.23, "unenhanced_sommerfeld_coefficient_mJ_per_K2_per_mol_of_atoms": 0.55, "density_g_per_cm3": 9.49, "volume_Å3_per_atom": 15.07, "magnetic_order": "none", "dimensions_of_bonding": 3, "is_polar": false, "nearest_neighbours_Å": {"Rh–Zn": 2.57, "Ag–Zn": 2.72}, "neighbours": {"Rh": "8 Zn at 2.57 Å, 4 Rh at 3.01 Å and 2 Ag at 3.17 Å", "Ag1": "8 Zn at 2.74 Å, 4 Ag at 3.01 Å and 1 Rh at 3.17 Å", "Ag2": "8 Zn (4 at 2.72 and 4 at 2.74 Å) and 4 Ag at 3.01 Å", "Zn1": "8 Ag at 2.72 Å and 4 Zn at 3.01 Å", "Zn2": "4 Rh at 2.57 Å, 4 Ag at 2.74 Å and 5 Zn (1 at 2.88 and 4 at 3.01 Å)", "Zn3": "8 Ag at 2.74 Å and 4 Zn at 3.01 Å"}, "lowest_mixture_of_other_formulas": [{"formula": "Ag2Zn", "space_group": "P-62m", "share_of_atoms": 0.6, "formation_energy_eV_per_atom": -0.038, "structure_is_from": "Alexandria"}, {"formula": "RhZn3", "space_group": "I4/mmm", "share_of_atoms": 0.4, "formation_energy_eV_per_atom": -0.386, "structure_is_from": "Alexandria"}], "energy_above_that_mixture_meV_per_atom": 42}, "structure": {"cell": {"a": 3.011, "c": 16.62}, "sites": [["Rh", "1a", 0, 0, 0], ["Ag", "2g", 0, 0, 0.1905], ["Ag", "2g", 0, 0, 0.3981], ["Zn", "1d", 0.5, 0.5, 0.5], ["Zn", "2h", 0.5, 0.5, 0.0865], ["Zn", "2h", 0.5, 0.5, 0.2943]], "relaxed_in": "r²SCAN", "before_relaxation": {"source": "a calculated one from the Alexandria database", "space_group": "P4/mmm", "cell": {"a": 3.029, "c": 17.094}, "sites": [["Rh", "1a", 0, 0, 0], ["Ag", "2g", 0, 0, 0.1911], ["Ag", "2g", 0, 0, 0.3974], ["Zn", "1d", 0.5, 0.5, 0.5], ["Zn", "2h", 0.5, 0.5, 0.0864], ["Zn", "2h", 0.5, 0.5, 0.2938]]}}, "notes_on_the_results": {"notes": ["No lower state came from starting with parallel or opposed spins."]}, "run_times": {"relaxation_and_ground_state": ["The learned potential PET-MAD, first guess at the structure, which DFT may not use (10 atoms): 12 s on 4 vCPUs (AMD EPYC).", "r²SCAN single point, 6 runs (10 atoms): from 7 s (256 k-points, light settings) to 16 s (256 k-points, spin-polarised, light settings) on 4 vCPUs (AMD EPYC), summing to 78 s.", "r²SCAN single point, 4 runs (20 atoms, 128 k-points, spin-polarised, light settings): 12 to 14 s each on 16 vCPUs (AMD EPYC), summing to 51 s.", "r²SCAN relaxation, 2 runs (10 atoms): 12 s (288 k-points, 6 steps) and 19 s (576 k-points, 7 steps) on 16 vCPUs (AMD EPYC).", "r²SCAN single point with band energies (10 atoms, 324 k-points, bands at 169 k-points): 11 s on 16 vCPUs (AMD EPYC).", "Together these used 31 vCPU-minutes."]}}